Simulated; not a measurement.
{"material": "I4/mmm TaNi₂(110) on P4/mmm CoPt(101)", "family": "joints between two conductors", "design": {"substrate": "CoPt", "film": "TaNi2", "fit": 1}, "method": "One abrupt interface between two stoichiometric slabs in vacuum, at 0 K, with the film strained to the substrate. Indices are on the axes of each space group's standard setting. Each crystal was relaxed beforehand in r²SCAN+rVV10 in VASP. The learned potential PET-MAD ranked its faces and endings, and with D3 chose the arrangement, and but for magnetic metals and some other magnets set the film's thinning and inner displacements and each slab's far face, which DFT holds as they are. r²SCAN+rVV10 in our DFT code (PAW, 480 eV, dipole correction) relaxed up to 6 Å on each side of the interface, and the same atoms of each slab alone, for up to three pairs of endings. The values are those of the pair with the highest work of separation less the cost of its two cuts, which is the potential's less what the bare slabs gain in DFT.", "check_against_measurements": {"summary": "The works were compared with published values for 30 pairs. The 6 pairs of solid elements, whose values rest on estimated surface energies, were 0.27 J/m² off (root mean square), but the 24 of a metal on a carbide, nitride or boride, mostly measured as liquid drops and then raised by 28% (the median by which the solid metals' calculated surface energies exceed their liquids' measured surface tensions), were 1.3 J/m² too high on average, and their differences hardly beat predicting none (1.15 against 1.26 J/m²). The work functions of 41 faces, nearly all of elements, were 0.31 eV off, and 0.11 eV too low on average. Works between other compounds, and the distance, are unchecked. About a fifth of the library was added after this comparison: most of its magnets, ordered alloys and semimetals, every crystal of over 24 atoms, and those with Pr, Nd or a noble gas.", "properties": {"work of separation": {"bar": "missed, with an error in a change of 1.18 J/m², against a bar of 0.45 and 1.44 for predicting no change", "least_change_taken_as_resolved": "1.45 J/m²"}, "contact potential": {"bar": "missed, with an error in a change of 0.41 eV, against a bar of 0.30 and 0.82 for predicting no change", "least_change_taken_as_resolved": "0.45 eV"}}}, "warnings": ["Nothing tests how far the two crystals would react in time, or whether this interface could be grown. Other faces, endings or oxygen contents can give very different values."], "substrate": {"formula": "CoPt", "space_group": "P4/mmm", "lattice_lengths_A": [2.672, 2.672, 3.711], "face": "(101)", "cells_in_the_ending": 1, "outer_planes_before_relaxing": "CoPt, CoPt at 2.2 Å", "on_the_relaxed_bare_face": "each element's outermost atom lies at a depth of 0.0 Å for Pt and 0.1 Å for Co", "bare_work_function_eV": 5.13}, "film": {"formula": "TaNi2", "space_group": "I4/mmm", "lattice_lengths_A": [3.135, 3.135, 7.807], "face": "(110)", "cells_in_the_ending": 1, "outer_planes_before_relaxing": "TaNi₂, TaNi₂ at 2.2 Å", "on_the_relaxed_bare_face": "each element's outermost atom lies at a depth of 0.0 Å for Ta and 0.1 Å for Ni", "note": "The lattice lengths are the unstrained crystal's, and the bare levels the strained film's.", "bare_work_function_eV": 4.8}, "fit": "2 cells of TaNi₂(110) on 3 of CoPt(101), with [1-10] along [10-1], in 36.7 Å² and 72 atoms; the film is strained by +3.1% and +2.7% in the plane and −1.5% along its normal", "values": {"work_of_separation_J_per_m2": 4.89, "shortest_distance_across_A": 2.58, "contact_potential_eV": -0.33}, "standard_errors": {}, "definitions": {"work_of_separation_J_per_m2": "The energy to part the interface into two relaxed slabs, with the film still strained.", "shortest_distance_across_A": "The shortest distance between an atom of the substrate and one of the film.", "contact_potential_eV": "The film's work function less the substrate's, on the bare faces that join."}, "search": ["the learned potential PET-MAD, with D3's dispersion, relaxed 32 placings, and has a work of separation of 5.75 J/m² for this one", "CoPt ends, before relaxing and in one cell of its face, in CoPt, CoPt at 2.2 Å", "TaNi₂ ends, before relaxing and in one cell of its face, in TaNi₂, TaNi₂ at 2.2 Å", "CoPt's (101) is (111) on the fcc-like axes that are often used for it", "the potential has no spin, and was given Ni in place of Co", "in the search, ferromagnetic CoPt kept its bulk's structure throughout"], "other_endings": [], "bonding": "shortest distance across 2.58 Å (Ta–Co, the film's atom first); contacts within 1.17 times their covalent radii and 0.7 Å of both atoms' shortest: Ta–Co 8.2 per nm² at 2.58–2.64 Å, Ta–Pt 8.2 per nm² at 2.60–2.65 Å, Ni–Co 16.4 per nm² at 2.60–2.63 Å, Ni–Pt 16.4 per nm² at 2.60–2.65 Å", "structure": {"cell_A": [[0.0, 4.573, 0.0], [-8.016, 0.0, 0.0], [0.0, 0.0, 38.4]], "symbols": "Co Pt Co Pt Co Pt Co Pt Co Pt Co Pt Co Pt Co Pt Co Pt Co Pt Co Pt Co Pt Co Pt Co Pt Co Pt Co Pt Co Pt Co Pt Ta Ni Ni Ta Ni Ni Ta Ni Ni Ta Ni Ni Ta Ni Ni Ta Ni Ni Ta Ni Ni Ta Ni Ni Ta Ni Ni Ta Ni Ni Ta Ni Ni Ta Ni Ni", "substrate_atoms": 36, "positions_from_the_learned_potential_A": [[-5.34, 1.34, 7.35], [-4.01, 3.63, 7.35], [-5.34, 2.9, 9.52], [-4.01, 0.62, 9.52], [-5.34, 4.46, 11.69], [-4.01, 2.18, 11.69], [-5.34, 1.45, 13.86], [-4.01, 3.74, 13.86], [-5.34, 3.01, 16.03], [-4.01, 0.73, 16.03], [-5.34, 0.0, 18.19], [-4.01, 2.29, 18.19], [-2.67, 1.34, 7.35], [-1.34, 3.63, 7.35], [-2.67, 2.9, 9.52], [-1.34, 0.62, 9.52], [-2.67, 4.46, 11.69], [-1.34, 2.18, 11.69], [-2.67, 1.45, 13.86], [-1.34, 3.74, 13.86], [-2.67, 3.01, 16.03], [-1.34, 0.73, 16.03], [-2.67, 0.0, 18.19], [-1.34, 2.29, 18.19], [0.0, 1.34, 7.35], [-6.68, 3.63, 7.35], [0.0, 2.9, 9.52], [-6.68, 0.62, 9.52], [0.0, 4.46, 11.69], [-6.68, 2.18, 11.69], [0.0, 1.45, 13.86], [-6.68, 3.74, 13.86], [0.0, 3.01, 16.03], [-6.68, 0.73, 16.03], [0.0, 0.0, 18.19], [-6.68, 2.29, 18.19], [-1.34, 1.34, 31.05], [-6.65, 1.34, 31.01], [-0.04, 3.63, 31.01], [-1.34, 3.62, 28.93], [-6.66, 3.62, 28.94], [-0.03, 1.34, 28.94], [-1.34, 1.34, 26.75], [-6.67, 1.33, 26.75], [-0.02, 3.64, 26.75], [-1.34, 3.73, 24.58], [-6.68, 3.84, 24.58], [-0.0, 1.55, 24.59], [-1.34, 1.32, 22.44], [-6.69, 1.17, 22.44], [-8.01, 3.47, 22.42], [-1.34, 3.82, 20.26], [-6.68, 3.84, 20.29], [-8.01, 1.52, 20.32], [-5.35, 3.63, 31.05], [-2.65, 3.63, 31.01], [-4.04, 1.34, 31.01], [-5.35, 1.34, 28.93], [-2.65, 1.34, 28.94], [-4.04, 3.63, 28.94], [-5.35, 3.63, 26.75], [-2.66, 3.62, 26.75], [-4.02, 1.36, 26.75], [-5.35, 1.45, 24.59], [-2.68, 1.56, 24.6], [-4.01, 3.84, 24.58], [-5.34, 3.59, 22.42], [-2.67, 3.47, 22.42], [-4.0, 1.17, 22.44], [-5.34, 1.46, 20.28], [-2.67, 1.52, 20.33], [-4.0, 3.84, 20.29]], "relaxed_positions_A": [[-5.34, 1.34, 7.35], [-4.01, 3.63, 7.35], [-5.34, 2.9, 9.52], [-4.01, 0.62, 9.52], [-5.34, 4.46, 11.69], [-4.01, 2.18, 11.69], [-5.34, 1.44, 13.87], [-4.01, 3.73, 13.86], [-5.34, 3.0, 16.01], [-4.01, 0.73, 16.02], [-5.34, 0.0, 18.2], [-3.99, 2.35, 18.19], [-2.67, 1.34, 7.35], [-1.34, 3.63, 7.35], [-2.67, 2.9, 9.52], [-1.34, 0.62, 9.52], [-2.67, 4.46, 11.69], [-1.34, 2.18, 11.69], [-2.67, 1.43, 13.84], [-1.34, 3.72, 13.84], [-2.63, 2.99, 16.0], [-1.33, 0.69, 15.99], [-2.68, 0.02, 18.17], [-1.33, 2.27, 18.2], [0.0, 1.34, 7.35], [-6.68, 3.63, 7.35], [0.0, 2.9, 9.52], [-6.68, 0.62, 9.52], [0.0, 4.46, 11.69], [-6.68, 2.18, 11.69], [-0.0, 1.43, 13.84], [-6.68, 3.73, 13.86], [-0.04, 3.0, 16.01], [-6.67, 0.73, 16.02], [0.02, 0.02, 18.17], [-6.68, 2.35, 18.19], [-1.34, 1.36, 31.07], [-6.65, 1.36, 31.03], [-0.03, 3.65, 31.03], [-1.33, 3.64, 28.95], [-6.65, 3.64, 28.96], [-0.02, 1.36, 28.96], [-1.33, 1.36, 26.78], [-6.66, 1.35, 26.78], [-0.01, 3.66, 26.77], [-1.33, 3.72, 24.6], [-6.68, 3.81, 24.61], [0.0, 1.53, 24.62], [-1.33, 1.31, 22.46], [-6.68, 1.17, 22.44], [-8.01, 3.46, 22.43], [-1.33, 3.81, 20.3], [-6.67, 3.86, 20.32], [-8.01, 1.51, 20.33], [-5.34, 3.64, 31.07], [-2.64, 3.64, 31.03], [-4.04, 1.36, 31.03], [-5.34, 1.35, 28.95], [-2.64, 1.35, 28.96], [-4.03, 3.64, 28.96], [-5.34, 3.64, 26.78], [-2.66, 3.64, 26.78], [-4.02, 1.37, 26.77], [-5.34, 1.43, 24.6], [-2.67, 1.53, 24.61], [-4.0, 3.81, 24.61], [-5.34, 3.59, 22.46], [-2.67, 3.46, 22.43], [-4.0, 1.17, 22.44], [-5.34, 1.5, 20.31], [-2.67, 1.51, 20.33], [-4.0, 3.86, 20.32]], "largest_force_eV_per_A": 0.043}, "run_times": ["structure search with the learned potential PET-MAD and D3 (72 atoms): 111 s on 16 vCPUs (AMD EPYC).", "r²SCAN+rVV10 relaxation of a slab in our DFT code, 2 runs (36 to 72 atoms): 117 to 986 s each on 16 vCPUs (Intel Xeon).", "r²SCAN+rVV10 single point of a slab in our DFT code, 3 runs (36 to 72 atoms): 42 to 1,046 s each on 16 vCPUs (Intel Xeon).", "r²SCAN+rVV10 relaxation of a slab in our DFT code (36 atoms): 92 s on 16 vCPUs (AMD EPYC)."]}